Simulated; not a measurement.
{"formula": "U2AmO6", "space_group": "P2", "property": "band gap", "method": {"name": "HSE06, without phonons or spin–orbit coupling", "program": "our DFT code", "known_error": "In our tests on four magnetic dioxides of actinides, HSE06 missed the measured gap by 0.3 eV on average."}, "notes": ["The least direct gap is taken within one spin.", "With americium this gap may depend on the code: in our one test, of its diiodide, VASP's was 0.4 eV narrower than our DFT code's.", "HSE06 with spin–orbit coupling isn't set up here for magnets.", "Spin–orbit coupling, which is left out, splits a partly filled f shell, and may change this gap markedly.", "Coordinates of k are in the reciprocal axes of the conventional cell.", "The remaining notes are on the crystal's structure and ground state.", "Nearly all the compounds of Am from which the hull is built are copies of like elements' compounds, so a missing competing phase is likelier than usual.", "A partly filled 5f shell has several states in r²SCAN, and a calculation can end in one that is up to 0.1 eV per atom above the lowest, with another gap and another ranking of the magnetic orders. An order of the 5f electrons can distort a crystal far more here than it really does: in our tests it strained a cubic one by 3.5%. In our tests against measurement, r²SCAN bound trivalent americium too weakly, by about 0.8 eV for each Am atom, and tetravalent by 0.4. So it can make americium divalent where it really isn't.", "The ground state's moments on uranium and americium are the spins alone, without the orbital moments that spin–orbit coupling brings. The real moments on uranium and americium, and their order, may be quite different, or they may vanish.", "r²SCAN puts the filled 5f levels of americium too high and the empty ones too low, so the real gap may be much wider than r²SCAN's, as it was by 1.5 to 2 eV in our tests of three dioxides.", "r²SCAN+U can choose the wrong magnetic order, or give one to a crystal that really has none."], "values": {"band_gap_eV": 1.18, "gap_type": "indirect", "valence_top_at": "zone-boundary point k = (0.5, 0, −0.5)", "conduction_bottom_at": "zone-boundary point k = (0.5, 0.5, −0.5)", "least_direct_gap_eV": 1.27, "least_direct_gap_at": "zone-boundary point k = (0.5, 0, 0)", "band_gap_with_spin_orbit_eV": null, "sizes_of_the_largest_moments_within_atomic_spheres_μB": {"Am": 5.5, "U": 1.63}}, "structure": {"cell": {"a": 6.67, "b": 3.971, "c": 9.184, "beta": 90.81}, "sites": [["U", "2e", 0.167, 0, 0.6674], ["U", "2e", 0.333, 0.5015, 0.332], ["Am", "1a", 0, 0.5042, 0], ["Am", "1c", 0.5, 0.0013, 0], ["O", "2e", 0.0113, 0.507, 0.266], ["O", "2e", 0.166, 0.004, 0.9061], ["O", "2e", 0.1725, 0.0055, 0.4189], ["O", "2e", 0.3385, 0.5012, 0.1003], ["O", "2e", 0.3383, 0.5006, 0.5784], ["O", "2e", 0.4957, 0.9993, 0.2661]], "relaxed_in": "r²SCAN+U (U = 1 eV on uranium)", "starting_structure": "a guess, made by putting other elements into another crystal's structure, with its cell estimated from like compounds, by learned potentials and a fit to DFT's volumes"}, "ground_state": {"method": "r²SCAN+U", "program": "our DFT code", "energy_above_hull_meV_per_atom": 21, "band_gap_eV": 0.22, "band_gap_with_spin_orbit_eV": 0.0, "magnetic_order": "ferromagnetic"}, "notes_on_the_results": {"notes": ["Both edges belong to the majority spin.", "The remaining notes are on the crystal's structure and ground state.", "The crystal's structure is within 0.1 Å of space group P2/m.", "The crystal's relaxation began in space group P-3m1 with 9 atoms in the primitive cell, and didn't keep that symmetry.", "Two compounds that might be among its lowest competing phases, U₅Am₅O₁₉ (structure by analogy, space group P1, with 29 atoms in its primitive cell) and U₉AmO₂₀ (structure by analogy, space group P-1, with 30 atoms in its primitive cell), went uncalculated, so the energy above the hull may be too low."]}, "run_times": {"this_property": ["Our DFT code, HSE06 single point with band energies, 3 runs (18 atoms, 36 k-points, spin-polarised): from 15 min to 59 min (both of those: bands at 6 k-points) on 16 vCPUs, summing to 2.1 h.", "Our DFT code, PBEsol+U single point, 2 runs (18 atoms, 18 k-points, spin-polarised): 66 s to 5.4 min each on 4 vCPUs (Intel Xeon).", "Our DFT code, PBEsol+U search for the lowest filling of the orbitals (18 atoms, 18 k-points, spin-polarised, light settings): 5.2 min on 4 vCPUs (Intel Xeon).", "Together these used 34 vCPU-hours."]}}